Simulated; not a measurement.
{"formula": "C4H8Li2O8", "space_group": "P-1", "property": "relaxed structure and formation energy", "method": {"name": "r²SCAN+rVV10", "program": "dft", "known_error": "On molecular and organic crystals with hydrogen in our tests, none with a Hubbard U, it put 14 formation energies 0.1 eV per atom below their measured enthalpies, and made volumes 5% too small, on average. Its competing phases and elements may have used one too. Put on one zero, their energies agreed within 0.13 meV per atom in nine of ten, but about one magnetic run in fifty ended in another state."}, "notes": ["The hull is built from a list of measured and predicted phases of these elements, in the same method. Most of those were relaxed by a learned potential and then loosely by DFT, which in a few left the potential's cell as it was.", "The formation energy leaves out zero-point energy, which matters with so much hydrogen.", "An organic compound can lie far above the hull and still keep, since its bonds change only over high barriers.", "The groups are judged by their atoms' distances, and leave out bonds to metals.", "A label such as Li1 counts that element's sites, in the structure's order.", "The formation energy is relative to bcc Li, H₂ molecules, graphite and O₂ molecules.", "Our list of phases has no other structure of this formula, so none was compared.", "The gap in r²SCAN+rVV10 is typically 20 to 30% too narrow, by our tests."], "structure": {"cell": {"a": 6.07, "b": 7.18, "c": 8.918, "alpha": 103.93, "beta": 91.16, "gamma": 100.55}, "sites": [["Li", "2i", 0.1472, 0.3957, 0.395], ["Li", "2i", 0.1608, 0.0025, 0.7727], ["H", "2i", 0.0984, 0.2337, 0.1085], ["H", "2i", 0.1371, 0.7062, 0.8523], ["H", "2i", 0.1344, 0.5829, 0.1282], ["H", "2i", 0.2226, 0.1633, 0.5191], ["H", "2i", 0.2565, 0.9187, 0.1267], ["H", "2i", 0.4497, 0.3071, 0.5526], ["H", "2i", 0.4684, 0.4872, 0.1985], ["H", "2i", 0.4582, 0.0728, 0.3495], ["C", "2i", 0.1028, 0.7469, 0.3566], ["C", "2i", 0.2496, 0.6754, 0.2253], ["C", "2i", 0.3807, 0.8447, 0.1669], ["C", "2i", 0.4948, 0.2369, 0.9741], ["O", "2i", 0.0096, 0.1282, 0.6586], ["O", "2i", 0.0128, 0.7554, 0.812], ["O", "2i", 0.1002, 0.6702, 0.4693], ["O", "2i", 0.2851, 0.1837, 0.9679], ["O", "2i", 0.3381, 0.2349, 0.4668], ["O", "2i", 0.3872, 0.5641, 0.2811], ["O", "2i", 0.3858, 0.6446, 0.9132], ["O", "2i", 0.4654, 0.0236, 0.7185]], "relaxed_in": "r²SCAN+rVV10", "before_relaxation": {"source": "a measured one from the Crystallography Open Database", "space_group": "P-1", "cell": {"a": 6.104, "b": 7.335, "c": 9.029, "alpha": 103.45, "beta": 90.7, "gamma": 100.79}, "sites": [["Li", "2i", 0.1464, 0.3959, 0.3955], ["Li", "2i", 0.1584, 0.0081, 0.7734], ["H", "2i", 0.079, 0.228, 0.1215], ["H", "2i", 0.121, 0.715, 0.8424], ["H", "2i", 0.1531, 0.5902, 0.1377], ["H", "2i", 0.237, 0.175, 0.5047], ["H", "2i", 0.2773, 0.9126, 0.1333], ["H", "2i", 0.438, 0.298, 0.5334], ["H", "2i", 0.456, 0.497, 0.209], ["H", "2i", 0.474, 0.057, 0.329], ["C", "2i", 0.1031, 0.7446, 0.3524], ["C", "2i", 0.2505, 0.6756, 0.2227], ["C", "2i", 0.383, 0.8415, 0.165], ["C", "2i", 0.4892, 0.2351, 0.9739], ["O", "2i", 0.0018, 0.1277, 0.6599], ["O", "2i", 0.0153, 0.7586, 0.8083], ["O", "2i", 0.0933, 0.6636, 0.4616], ["O", "2i", 0.2807, 0.182, 0.9678], ["O", "2i", 0.3406, 0.2355, 0.4627], ["O", "2i", 0.3883, 0.5663, 0.279], ["O", "2i", 0.3918, 0.6512, 0.9146], ["O", "2i", 0.464, 0.0305, 0.72]]}}, "values": {"formation_energy_eV_per_atom": -1.149, "energy_above_hull_meV_per_atom": 91, "cohesive_energy_eV_per_atom": 4.58, "band_gap_eV": 5.14, "gap_is_direct": false, "least_direct_gap_eV": 5.16, "density_g_per_cm3": 1.78, "volume_Å3_per_atom": 8.41, "magnetic_order": "none", "covalent_groups_of_non_metals_per_formula_unit": {"H2O": 2, "C4H4O6": 1}, "dimensions_of_bonding": 2, "is_polar": false, "nearest_neighbours_Å": {"H–O": 0.98, "H–C": 1.1, "C–O": 1.25, "Li–O": 1.84}, "neighbours": {"Li1": "5 O at 1.98 to 2.15 Å", "Li2": "4 O (1 at 1.84, 1 at 1.91 and 2 at 1.95 Å) [LiO₄, with angles of 85 to 120°]", "H1, H6, H7 and H8": "1 O at 0.99 to 1.00 Å, facing 1 O at 1.60 to 1.73 Å (O–H···O 172 to 178°)", "H2 and H4": "1 O at 0.98 to 0.99 Å, facing 1 O at 1.76 to 1.84 Å (O–H···O 158 to 171°)", "H3 and H5": "1 C at 1.10 Å", "C1 and C4": "2 O at 1.25 to 1.26 Å (125 to 126° apart) and 1 C at 1.53 Å", "C2 and C3": "1 H at 1.10 Å, 1 O at 1.41 to 1.42 Å and 2 C at 1.53 Å", "O1 and O4": "1 C at 1.25 to 1.26 Å and 1 Li at 1.84 to 1.95 Å", "O2": "2 H at 0.99 Å (107° apart) and 2 Li at 1.95 and 2.03 Å (Li–O–Li 104°)", "O3": "1 C at 1.26 Å and 2 Li at 2.00 and 2.01 Å", "O5": "2 H at 0.98 and 0.99 Å (103° apart) and 1 Li at 1.98 Å", "O6": "1 H at 1.00 Å, 1 C at 1.42 Å and 1 Li at 2.15 Å", "O7": "1 C at 1.26 Å", "O8": "1 H at 0.99 Å, 1 C at 1.41 Å and 1 Li at 1.91 Å"}, "shortest_distances_of_other_pairs_Å": {"Li–Li": 2.95}, "lowest_mixture_of_other_formulas": [{"formula": "H2O", "space_group": "R-3", "share_of_atoms": 0.477, "formation_energy_eV_per_atom": -1.067, "structure_is_from": "the Materials Project"}, {"formula": "LiHCO3", "space_group": "P-1", "share_of_atoms": 0.273, "formation_energy_eV_per_atom": -1.654, "structure_is_by_analogy": true}, {"formula": "Li2CO3", "space_group": "C2/c", "share_of_atoms": 0.136, "formation_energy_eV_per_atom": -2.05, "structure_is_from": "the Materials Project"}, {"formula": "C", "share_of_atoms": 0.114}], "energy_above_that_mixture_meV_per_atom": 91}, "measured": ["Measured at 120 K: a = 6.104 Å, b = 7.335 Å, c = 9.029 Å, α = 103.45°, β = 90.70° and γ = 100.79° (Yeung and Cheetham, Dalton transactions, 2014; COD 7029249). The relaxed volume is 4.0% smaller. In the measured cell, the relaxed fractional coordinates put every atom but H within 0.09 Å of its measured place, and every H within 0.23 Å. A measured place of H is often rough, above all where it was found with X-rays, which hardly see H and put it too near the atom that it is bonded to.", "Measured: volume 8.76 Å³/atom (120 K, diffraction)."], "notes_on_the_results": {"notes": ["DFT reaches this structure both by itself and after a learned potential has taken the relaxation's first steps. No distortion of lower symmetry was looked for, except any that an order of spins or orbitals brings, so the crystal may be unstable against one.", "Through its 5 O, Li1 shares an edge with 1 Li, and a corner with 1 Li (Li–O–Li 104°). Through its 4 O, Li2 shares a corner with 1 Li (Li–O–Li 104°). That count leaves out C.", "The strongest bonds, judged by their lengths, form layers, and the shortest contact between those is H–O at 1.60 Å. Between atoms other than H it is O–O at 2.60 Å.", "The relaxed crystal is itself among the listed phases, and the Materials Project or the COD lists a sample in its space group.", "No moments survive from a start with parallel spins.", "The band gap is indirect, from Γ to the zone-boundary point k = (0, 0.5, 0). The least direct gap lies at Γ. Here k is in the reciprocal axes of the conventional cell."]}, "run_times": {"relaxation_and_ground_state": ["The learned potential PET-MAD, first guess at the structure, which DFT may not use (44 atoms): 19 s on 4 vCPUs (Intel Xeon).", "r²SCAN+rVV10 single point, 2 runs (44 atoms, spin-polarised): 12 s (24 k-points) and 14 s (32 k-points) on 16 vCPUs (AMD EPYC).", "r²SCAN+rVV10 relaxation, 4 runs (44 atoms): from 11 s (18 k-points, 6 steps) to 28 s (120 k-points, 2 steps) on 16 vCPUs, summing to 78 s.", "r²SCAN+rVV10 single point with band energies, 3 runs (44 atoms, 36 k-points): from 10 s (bands at 15 k-points) to 21 s (bands at 103 k-points) on 16 vCPUs (AMD EPYC), summing to 45 s.", "Together these used 41 vCPU-minutes."]}}